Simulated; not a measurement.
{"formula": "Sc12Co6Sn", "space_group": "Im-3", "property": "electric field gradients and quadrupole couplings", "method": {"name": "r²SCAN", "program": "dft", "known_error": "In our tests on 74 crystals, none a known magnet or with a U, 83 quadrupole couplings lay typically 10% from the measured ones, but small ones can be far off, and in four salts with nearly degenerate d orbitals Fe's Mössbauer splittings were mostly 1.6 to 3 times too large."}, "notes": ["The gradients are for atoms at rest. Vzz is the tensor's principal value of largest size. A coupling is the size of eQVzz/h, for the isotope's tabulated quadrupole moment Q (Stone, IAEA, INDC(NDS)-0833, 2021).", "Spin–orbit coupling is left out, which can move the gradients at and beside Sn. In our tests it moved some heavy elements' by next to nothing, and Bi's in Bi₂Se₃ by over half.", "The gradients are those of the magnetic state, whose order, uneven filling of the orbitals or slight distortion can give a site a gradient or an asymmetry that the structure's symmetry forbids. Where it makes a site's atoms differ, the largest is given. An NQR line leaves out the hyperfine field of that order, which would split it.", "The remaining notes are on the crystal's structure and ground state.", "r²SCAN puts the magnetic metals Cr, Fe and Co too low in energy beside many of their compounds, so one that has been made can seem unstable, most of all where that element is among its competing phases.", "r²SCAN can give a metal moments that are too large, or that the real one lacks, and can choose the wrong order."], "caution": "Some of these results are doubtful; see the notes after them.", "values": {"sites": {"Sc": {"Vzz_1e21_V_per_m2": -2.08, "asymmetry": 0.41, "Vzz_axis": "at 78° to its shortest bond (to Co)", "isotope": "45Sc", "quadrupole_coupling_size_MHz": 11.0, "highest_NQR_line_MHz": 2.32}, "Co": {"Vzz_1e21_V_per_m2": 6.32, "asymmetry": 0.65, "isotope": "59Co", "quadrupole_coupling_size_MHz": 64.2, "highest_NQR_line_MHz": 13.1}, "Sn": {"Vzz_1e21_V_per_m2": 0.0}}}, "structure": {"cell": {"a": 8.982}, "sites": [["Sc", "24g", 0, 0.198, 0.2969], ["Co", "12e", 0.1186, 0, 0.5], ["Sn", "2a", 0, 0, 0]], "relaxed_in": "r²SCAN", "starting_structure": "a calculated one from the Alexandria database"}, "ground_state": {"method": "r²SCAN", "program": "dft", "energy_above_hull_meV_per_atom": 37, "magnetic_order": "ferrimagnetic"}, "notes_on_the_results": {"notes": ["At Co, a coarser mesh of k-points may change the gradient by up to a quarter, or by 0.04 × 10²¹ V/m² where it is small."]}, "run_times": {"this_property": ["r²SCAN single point with electric field gradients, 2 runs (19 atoms, spin-polarised): 34 s (256 k-points) and 43 s (8×8×8 k-mesh) on 16 vCPUs (AMD EPYC)."]}}